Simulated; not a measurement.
{"formula": "BaSrSi", "space_group": "Pnma", "property": "band gap", "method": {"name": "HSE06, without phonons or spin–orbit coupling, but for the values that name the coupling", "program": "dft"}, "notes": ["The change that spin–orbit coupling makes to the gap is from HSE06 made self-consistent with it."], "caution": "The crystal's structure or ground state is in some doubt; see the notes after the results.", "structure": {"cell": {"a": 8.598, "b": 5.25, "c": 9.614}, "sites": [["Ba", "4c", 0.0259, 0.25, 0.1754], ["Sr", "4c", 0.1447, 0.25, 0.579], ["Si", "4c", 0.2671, 0.25, 0.8971]], "relaxed_in": "r²SCAN", "starting_structure": "a calculated one from the Alexandria database"}, "values": {"band_gap_eV": 0.34, "gap_type": "direct", "valence_top_at": "Γ", "conduction_bottom_at": "Γ", "least_direct_gap_eV": 0.34, "band_gap_with_spin_orbit_eV": 0.35, "least_direct_gap_with_spin_orbit_eV": 0.35}, "ground_state": {"method": "r²SCAN", "program": "dft", "energy_above_hull_meV_per_atom": 0, "band_gap_eV": 0.16, "magnetic_order": "none"}, "notes_on_the_results": {"notes": ["The remaining notes are on the crystal's structure and ground state.", "Learned potentials relaxed some other structures of this formula and put them higher, and DFT didn't calculate them, so one may still be lower."], "on_the_method": {"known_error": "In our tests on 27 semiconductors to which it gave under 1 eV, HSE06 missed the measured gap by 0.2 eV on average."}}, "run_times": {"this_property": ["HSE06 single point with band energies, 3 runs (12 atoms, 54 k-points): from 18 s (bands at 6 k-points) to 34 s (bands at 5 k-points) on 32 vCPUs (AMD EPYC), summing to 78 s.", "HSE06 single point with band energies, 3 runs (12 atoms, 8 k-points, bands at 4 k-points): 19 to 29 s each on 16 vCPUs (AMD EPYC), summing to 69 s.", "r²SCAN+SOC single point with band energies (12 atoms, 45 k-points, with a search for the band edges over many further k-points): 22 s on 16 vCPUs (AMD EPYC).", "HSE06+SOC single point (12 atoms, 8 k-points): 50 s on 16 vCPUs (AMD EPYC).", "HSE06+SOC single point with band energies, 2 runs (12 atoms, 8 k-points, bands at 4 k-points): 1.8 to 2.0 min each on 16 vCPUs (AMD EPYC).", "Together these used 2.3 vCPU-hours."]}}